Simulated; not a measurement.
{"formula": "Cs3AsS4", "space_group": "Pnma", "property": "point defect", "of": {"defect": "F on S's site", "site": ["S", "4c", 0.2129, 0.25, 0.746]}, "method": {"name": "r²SCAN+rVV10 supercell at one k-point, searched from several starting structures in PBEsol, corrected for its size, and set against HSE06's band edges", "program": "VASP 6.6.1, with our DFT code for the band edges and the permittivity, and pydefect 0.10.1 for the correction"}, "notes": ["The remaining notes are on the crystal's structure and ground state.", "The gap in r²SCAN+rVV10 is typically 20 to 30% too narrow, by our tests."], "caution": "Some of these results are doubtful; see the notes after them.", "values": {"host_band_gap_eV": 3.47, "stable_charges": [1, -1], "further_charges_may_be_stable": true, "transition_levels": [{"charges": "+1/-1", "above_valence_band_eV": 1.78, "below_conduction_band_eV": 1.7}], "formation_energy_with_fermi_level_at_valence_band_top_eV": {"+1": -0.98, "0": 0.85, "-1": 2.57}, "formation_energy_with_fermi_level_in_mid_gap_eV": 0.76, "growth_for_these_energies": {"favours_the_defect": "most", "chemical_potentials_from_elements_at_0_K_eV": {"F": -3.38, "S": -0.34}, "in_equilibrium_with": ["solid CsF from the Materials Project", "solid CsAsS₂ (structure by analogy)"]}, "capture_of_a_carrier": {"charge_before": 0, "captures": "electron", "zero_phonon_line_eV": 1.75, "relaxation_energy_eV": 0.98, "mean_phonon_energy_meV": 33, "huang_rhys_factor": 29.7, "classical_barrier_to_nonradiative_capture_eV": 0.15, "emission_peak_if_radiative_eV": 0.76, "emission_width_at_300_K_eV": 0.56}}, "structure": {"cell": {"a": 9.691, "b": 11.579, "c": 9.68}, "sites": [["Cs", "4c", 0.1577, 0.25, 0.0938], ["Cs", "8d", 0.0373, 0.5391, 0.2956], ["As", "4c", 0.2255, 0.25, 0.522], ["S", "4c", 0.018, 0.25, 0.4343], ["S", "4c", 0.2129, 0.25, 0.746], ["S", "8d", 0.1682, 0.5948, 0.9551]], "relaxed_in": "r²SCAN+rVV10", "starting_structure": "a calculated one from the Alexandria database"}, "ground_state": {"method": "r²SCAN+rVV10", "program": "our DFT code", "energy_above_hull_meV_per_atom": 0, "magnetic_order": "none"}, "notes_on_the_results": {"notes": ["Charges from +1 to −1 were calculated, in a supercell of 64 atoms whose images lie 13.7 Å apart. There, at one mean-value k-point, away from Γ, VASP relaxed twelve defect structures with PBEsol, and then, with r²SCAN+rVV10, the best at each charge that the defect held. A relaxation stops, often at its first step in the second functional, once it is predicted to gain under 4 meV more in the first or 8 meV in the second, and that gain is counted. One that runs out of steps may have up to 50 meV left. The size correction (after Kumagai and Oba) uses a static permittivity of 6.5 to 8.5 by axis. Of three sites it is on the one that is lowest at a charge of +1, by 0.15 and 0.17 eV in PBEsol. Its other charges were started only there, and on another site its levels may differ.", "Aligned by the mean electrostatic potential, HSE06's valence-band top lies 0.44 eV below r²SCAN+rVV10's, and its conduction-band bottom 0.33 eV above r²SCAN+rVV10's, whose gap is 2.70 eV with the supercell's settings. Unless it is said below, a deep level stays put while those edges move, so its depth changes by that edge's shift.", "The level (+1/−1) takes more than one electron at once, but there the charge 0 lies 0.05 eV higher, so near that a negative U isn't shown.", "At a charge of +1, it has 1 As at 1.86 Å, where S had 1 As at 2.17 Å, and lies 0.5 Å off the site. At a charge of −1, it has 5 Cs at 2.70 to 3.10 Å and 1 As at 3.13 Å, where S had 1 As at 2.17 Å, and lies 0.9 Å off the site.", "At a charge of 0 the defect can capture an electron from the conduction-band bottom, which frees 1.75 eV. The atoms then move, by 7.6 amu^½ Å in mass-weighted distance, and give 0.98 eV to phonons, so the emission peaks at 0.76 eV. Of that relaxation, 0.20 eV is the correction for the cell's size, mostly for the ions' polarisation beyond it. The motion and its forces are only those within the cell. By the forces that set off that motion, the phonons' mean energy is 33 meV, and so the Huang–Rhys factor is 30. That makes the band 0.42 eV wide at half its height in the cold, and 0.56 eV at 300 K. The two states' parabolas cross 0.15 eV up, which is the classical barrier to capture without light. Any error in HSE06's gap passes into these energies. This capture is at the level (0/−1), 1.73 eV above the valence-band top and 1.75 eV below the conduction-band bottom. That isn't among the levels above, since the state at a charge of 0 misses being stable by 0.05 eV where it comes nearest. In that state, with one unpaired electron and 88% of the atoms' spin on one As and three S, it has 1 As at 2.76 Å and 5 Cs at 2.87 to 3.17 Å, where S had 1 As at 2.17 Å, and lies 0.4 Å off the site. Stiff modes rule the phonons' mean energy, so the Huang–Rhys factor is a lower bound. The electron is taken from its band's edge, though by this method it first traps itself in this crystal, by 0.60 eV, which would lower the zero-phonon line by as much. In our tests in GaN, this method's emission peaks were 0.15 to 0.9 eV too low.", "F₂ is taken as no richer than at 1000 K and 1 bar, and all else is at 0 K. With the Fermi level less than 0.98 eV above the valence-band top, or less than 0.90 eV below the conduction-band bottom, its energy is below zero, so it would form until it had pushed the Fermi level back.", "Only the nearest neighbours are listed, so longer bonds may be left out. HSE06 often makes so wide a gap too narrow, by a few tenths of an eV or, in the widest, by over 2 eV, so levels may lie further from one edge or both than is given, and one just inside the true gap may be missed. The edges' error also passes into the formation energies of charged states, and of those with a shallow or localised carrier."], "on_the_method": {"known_error": "Twenty donors' levels were 0.15 eV from measured ones on average, but the seven deeper than 0.1 eV were 0.4 off and the worst 1.4; formation energies were 0.5 eV off for Schottky and Frenkel pairs, nearly all in halides, and a like calculation of neutral oxygen vacancies was 0.8 eV off."}}, "run_times": {"this_property": ["Our DFT code, r²SCAN single point (32 atoms, 8 k-points): 21 s on 4 vCPUs (Intel Xeon).", "Our DFT code, r²SCAN single point (32 atoms, 36 k-points): 8 s on 16 vCPUs (AMD EPYC).", "Our DFT code, r²SCAN single point with band energies, 3 runs (32 atoms): from 9 s (3×3×3 k-mesh, bands at 4 k-points) to 41 s (8 k-points, bands at 46 k-points) on 16 vCPUs, summing to 64 s.", "Our DFT code, HSE06 single point (32 atoms, 4 k-points): 92 s on 32 vCPUs (Intel Xeon).", "Our DFT code, r²SCAN DFPT Γ-point phonons, permittivity and Born charges with their ground state (32 atoms, 3×3×3 k-mesh, further k-points of its own for the field's response): 3.9 min on 16 vCPUs (Intel Xeon).", "pydefect, finite-size charge corrections, 13 runs: 2 to 3 s each on 4 vCPUs (AMD EPYC), summing to 36 s.", "Its runs, timed or not, include those on the perfect crystal, and any on an element, but not those behind its hull of competing phases."]}}